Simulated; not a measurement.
{"formula": "GdFeGeO5", "space_group": "Pbam", "property": "Mössbauer parameters", "of": {"nucleus": "57Fe"}, "method": {"name": "r²SCAN", "program": "dft", "known_error": ""}, "notes": ["The parameters are for atoms at rest. Velocities are for the γ ray of 14.41 keV. They are calculated without the U, on the structure and in the magnetic order that r²SCAN+U gave. The splitting has the sign of eQVzz, for the excited level's tabulated quadrupole moment Q of +160 mb (Stone, IAEA, INDC(NDS)-0833, 2021).", "The isomer shift is against α-iron, at room temperature, from the density at the nucleus by a straight line that is fitted to the measured shifts of 37 sites. It puts iron(III) oxides about 0.1 mm/s too high, and high-spin iron(II) salts as much too low. A negative field opposes the moment. The field isn't given as a value for a crystal with a gap, or with O, S, F, Cl or Br, since in high-spin iron(III) salts the functional gives only about 55% of the measured one, and in high-spin iron(II) salts the orbital and dipolar parts, which are left out, can cancel most of it.", "Spin–orbit coupling is left out, which can move the gradients at and beside Gd. In our tests it moved some heavy elements' by next to nothing, and Bi's in Bi₂Se₃ by over half.", "The gradients are those of the magnetic state, whose order, uneven filling of the orbitals or slight distortion can give a site a gradient or an asymmetry that the structure's symmetry forbids.", "The remaining notes are on the crystal's structure and ground state.", "In our tests on oxides, the gap in r²SCAN with a U missed measured ones by 0.5 eV on average, and was about as often too wide as too narrow.", "r²SCAN+U can choose the wrong magnetic order, or give one to a crystal that really has none."], "caution": "The crystal's structure or ground state is in some doubt; see the notes after the results.", "structure": {"cell": {"a": 7.44, "b": 8.556, "c": 5.762}, "sites": [["Gd", "4g", 0.1424, 0.3249, 0], ["Fe", "4e", 0, 0, 0.2515], ["Ge", "4h", 0.1144, 0.642, 0.5], ["O", "4f", 0, 0.5, 0.2905], ["O", "4g", 0.1712, 0.0524, 0], ["O", "4h", 0.1626, 0.077, 0.5], ["O", "8i", 0.1061, 0.7801, 0.256]], "relaxed_in": "r²SCAN+U (U = 2.5 eV on Fe)", "starting_structure": "a guess, made by putting other elements into another crystal's structure, and relaxing or resizing it with learned potentials"}, "values": {"sites": {"Fe": {"isomer_shift_mm_per_s": 0.46, "quadrupole_splitting_mm_per_s": 0.43, "Vzz_1e21_V_per_m2": 2.56, "asymmetry": 0.21, "Vzz_axis": "towards a neighbouring O", "contact_hyperfine_field_T": null, "spin_moment_in_atomic_sphere_μB": 3.9}}}, "ground_state": {"method": "r²SCAN+U", "program": "dft", "energy_above_hull_meV_per_atom": 12, "magnetic_order": "antiferromagnetic"}, "notes_on_the_results": {"notes": ["At Fe the calculation gives a contact hyperfine field of −26.2 T.", "The remaining notes are on the crystal's structure and ground state.", "In rougher runs, whose k-points may differ, another magnetic order lies only 0.5 meV per Gd or Fe atom above the one that is given, and has a gap in r²SCAN+U that is about 0.6 eV wider."]}, "run_times": {"this_property": ["r²SCAN single point, 2 runs (32 atoms, spin-polarised): 38 s (24 k-points) and 38 s (120 k-points) on 16 vCPUs (Intel Xeon).", "r²SCAN single point with electric field gradients, 2 runs (32 atoms, 120 k-points, spin-polarised): 88 s to 2.2 min each on 16 vCPUs (Intel Xeon).", "r²SCAN single point (32 atoms, 120 k-points, spin-polarised): 82 s on 16 vCPUs (AMD EPYC).", "Together these used 1.7 vCPU-hours."]}}